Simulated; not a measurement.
{"formula": "SrTcBr6", "space_group": "C2/m", "property": "magnetic ground state among collinear orders", "method": {"name": "r²SCAN+rVV10", "program": "dft", "known_error": "On insulators without a U in our tests, it told rightly whether a magnet has a net moment or is an antiferromagnet in 124 of 135, missed measured ordered moments by 0.4 μB on average, and gave an order to 9 of 22 that really have none. Its competing phases and elements may have used any of our builds. Put on one zero, their energies agreed within 0.13 meV per atom in nine of ten, but about one magnetic run in fifty ended in another state."}, "notes": ["The moments are spins alone, and a site's is that within a sphere whose radius is about 0.4 of its atom's shortest bond. That holds only a third to three quarters of a 4d or 5d ion's spin.", "A label such as Br1 counts that element's sites, in the structure's order.", "Without a U, the gap in r²SCAN+rVV10 of a compound with moments on an open d shell can be several times too narrow."], "caution": "Some of these results are doubtful; see the notes after them.", "structure": {"cell": {"a": 7.127, "b": 11.078, "c": 6.644, "beta": 105.92}, "sites": [["Sr", "2a", 0, 0, 0], ["Tc", "2d", 0, 0.5, 0.5], ["Br", "4i", 0.2455, 0, 0.6934], ["Br", "8j", 0.1837, 0.3356, 0.738]], "relaxed_in": "r²SCAN+rVV10", "starting_structure": "a calculated one from the Alexandria database"}, "values": {"magnetic_order": "antiferromagnetic", "kind_of_order_is_decided_in_this_method": true, "net_moment_μB_per_formula_unit": 0.0, "site_moments_μB": {"Tc": [2.14, -2.14], "Br1": [0.05, -0.05]}, "list_of_orders": [{"order": "the ground state's order (spins opposed in all of the Tc–Tc pairs at 6.59 Å and all at 6.65 Å)", "energy_meV_per_magnetic_atom": -11.2}, {"order": "spins opposed in half of the Tc–Tc pairs at 6.59 Å and all at 6.65 Å", "energy_meV_per_magnetic_atom": -10.4}, {"order": "spins opposed in half of the Tc–Tc pairs at 6.59 Å and none at 6.65 Å", "energy_meV_per_magnetic_atom": -7.0}, {"order": "spins opposed in none of the Tc–Tc pairs at 6.59 Å and all at 6.65 Å", "energy_meV_per_magnetic_atom": -5.9}, {"order": "parallel spins", "energy_meV_per_magnetic_atom": 0}]}, "ground_state": {"method": "r²SCAN+rVV10", "program": "dft", "energy_above_hull_meV_per_atom": 62}, "notes_on_the_results": {"notes": ["By their coarse meshes of k-points, the list's energies can be several meV off.", "Spins are opposed in all of the Tc–Tc pairs at 6.59 Å and in all at 6.64 Å. With its spins parallel, the net moment is 3.00 μB per formula unit, which counts the spin outside the spheres too.", "This is the lowest state found from 11 collinear starts. The list's distances and energies, per Tc, are from rougher runs with fewer k-points, on the structure relaxed from parallel spins. With the two compared states relaxed and with the full k-points, this state lies 11.4 meV per Tc below parallel spins. The list leaves out further states, from −5.1 up."]}}